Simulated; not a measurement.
{"formula": "Rb2TcI6", "space_group": "Fm-3m", "property": "relaxed structure and formation energy", "method": {"name": "r²SCAN+rVV10", "program": "our DFT code"}, "notes": ["A learned potential took the relaxation's first steps, and DFT finished it. No distortion of lower symmetry was looked for, except any that an order of spins or orbitals brings, so the crystal may be unstable against one.", "The values with spin–orbit coupling rest on a further run, with no atom moved and the spins started along c. All the others leave it out. In our tests on six compounds, our DFT code and VASP differed by 0.01 eV per atom on average in the coupling's effect on the formation energy.", "The hull is built from a list of measured and predicted phases of these elements, in the same method. Most of those were relaxed by a learned potential and then loosely by DFT, which in a few left the potential's cell as it was.", "In our tests the cohesive energies of 22 transition metals missed by 0.4 eV per atom on average, and a compound carries its elements' errors in proportion.", "The density takes Tc's mass number as 98.", "The formation energy is relative to bcc Rb, hcp Tc and solid I₂.", "The relaxed crystal is itself among the listed phases, one from the Materials Project.", "Technetium has no stable isotope, so this crystal is radioactive.", "Its gap is called direct or indirect in the zone of the magnetic cell, which is twice as large as the crystal's primitive cell and folds its bands.", "Without a U, the gap in r²SCAN+rVV10 of a compound with moments on an open d shell can be several times too narrow.", "With spin–orbit coupling a gap in r²SCAN+rVV10 is usually too narrow, so it needn't be nearer the real one than the gap without.", "r²SCAN+rVV10 can choose the wrong magnetic order, or give one to a crystal that really has none."], "caution": "Some of these results are doubtful; see the notes after them.", "values": {"formation_energy_eV_per_atom": -0.931, "energy_above_hull_meV_per_atom": 0, "cohesive_energy_eV_per_atom": 2.82, "band_gap_eV": 1.0, "gap_is_direct": true, "least_direct_gap_eV": 1.0, "density_g_per_cm3": 4.8, "volume_Å3_per_atom": 39.59, "magnetic_order": "antiferromagnetic", "kind_of_order_is_decided_in_this_method": true, "net_moment_μB_per_formula_unit": 0.0, "formation_energy_with_spin_orbit_eV_per_atom": -0.92, "band_gap_with_spin_orbit_eV": 0.86, "dimensions_of_bonding": 3, "is_polar": false, "nearest_neighbours_Å": {"Tc–I": 2.74, "Rb–I": 3.98}, "neighbours": {"Rb": "12 I at 3.98 Å [RbI₁₂ cuboctahedron]", "Tc": "6 I at 2.74 Å [TcI₆ octahedron]", "I": "1 Tc at 2.74 Å and 4 Rb at 3.98 Å"}, "lowest_mixture_of_other_formulas": [{"formula": "TcI4", "space_group": "Pbca", "share_of_atoms": 0.556, "formation_energy_eV_per_atom": -0.215, "structure_is_by_analogy": true}, {"formula": "RbI", "space_group": "Fm-3m", "share_of_atoms": 0.444, "formation_energy_eV_per_atom": -1.71, "structure_is_from": "the Materials Project"}], "energy_above_that_mixture_meV_per_atom": -52}, "structure": {"cell": {"a": 11.253}, "sites": [["Rb", "8c", 0.25, 0.25, 0.25], ["Tc", "4a", 0, 0, 0], ["I", "24e", 0.2432, 0, 0]], "relaxed_in": "r²SCAN+rVV10", "before_relaxation": {"source": "a calculated one from the Materials Project", "space_group": "Fm-3m", "cell": {"a": 11.458}, "sites": [["Rb", "8c", 0.25, 0.25, 0.25], ["Tc", "4a", 0, 0, 0], ["I", "24e", 0.2397, 0, 0]]}}, "notes_on_the_results": {"notes": ["No other structure of this formula was found to lie lower.", "In its magnetic order, a distortion strains the crystal by up to 0.2%, which is averaged out in the structure that is given.", "Its band edges weren't searched for again with spin–orbit coupling, so its gap with that may be too wide."], "on_the_method": {"known_error": "On compounds with a large volume per atom in our tests, it missed measured formation enthalpies by 0.06 eV per atom and volumes by 1.7% on average. Its competing phases and elements may have used any of our builds. Put on one zero, their energies agreed within 0.13 meV per atom in nine of ten, but about one magnetic run in fifty ended in another state."}}, "run_times": {"relaxation_and_ground_state": ["Our DFT code, r²SCAN+rVV10 single point, 4 runs (9 atoms): from 7 s (4×4×4 k-mesh, light settings) to 24 s (128 k-points, spin-polarised) on 4 vCPUs (Intel Xeon), summing to 61 s.", "Our DFT code, r²SCAN+rVV10 single point, 3 runs (18 atoms, 32 k-points, spin-polarised, light settings): 11 to 22 s each on 16 vCPUs (Intel Xeon), summing to 49 s.", "Our DFT code, r²SCAN+rVV10 relaxation, 4 runs (spin-polarised): from 6 s (9 atoms, 5×5×5 k-mesh, 2 steps) to 22 s (18 atoms, 64 k-points, 4 steps) on 16 vCPUs, summing to 49 s.", "Our DFT code, r²SCAN+rVV10 single point with band energies, 3 runs (18 atoms, spin-polarised): from 10 s (8 k-points, bands at 8 k-points) to 35 s (64 k-points, bands at 26 k-points) on 16 vCPUs, summing to 57 s.", "Our DFT code, r²SCAN+rVV10+SOC single point with band energies (18 atoms, 8 k-points, bands at 8 k-points): 25 s on 16 vCPUs (AMD EPYC).", "Together these used 52 vCPU-minutes."]}}